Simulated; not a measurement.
{"series": "Ga through openings in monolayer 1H-MoS₂", "what_changes": "the opening", "about": "These values are gathered from the members' own records, and the series may have further members that aren't given here. A pair of members is compared in the methods that have both. The methods disagree on it if two put it in opposite orders, each by more than any stated margin, and it's otherwise too close to tell if one is within that margin. Signs are counted likewise. A percentage is null where the mean size is within the margin. Agreement between methods doesn't show that they're right.", "quantities": [{"quantity": "the barrier for one neutral atom to pass through, from where it lands on the upper face (0 where it falls into the opening; a low one can hide a deep trap, as it leaves out the energy to get away), in eV", "methods_and_checks": ["Plane-wave PAW DFT in our DFT code, on a neutral, free-standing sheet. r²SCAN+rVV10 (in TaS₂ and NbS₂, rev-vdW-DF2) relaxed the minima and paths, which the learned potential PET-MAD-S 1.6 proposed, and the other functionals are single points at its structures. The barriers are unchecked, as we found no measured one for a metal's passage through a known opening. Against related measurements, mostly on supported sheets or bulk crystals, r²SCAN+rVV10 missed two of our marks. Taking a top under the free atom's energy plus 0.3 eV as passable, it gave 4 of 5 reported outcomes (3 of them inferred with DFT's help), but not the only one that was blocked, Au at bilayer silica. For K on graphene it gave a binding 46% (0.46 eV) stronger, and a height just over 7% lower, than those on graphite, against marks of 25% and 7%. It met our marks on 6 bond lengths in graphene's holes (1.2% off on average; 4 are EXAFS fits of N-doped carbon powders) and on adatoms' sites and magnetism (5 of 6 right, but not Co's site). The search can miss a lower path or minimum. A second one, with other random starts and twice the effort, moved 5 of 58 random cases' barriers by over 0.1 eV: one down by 0.4 eV (53%), and four up by 8 to 14%. Another learned potential led DFT to a barrier over 0.1 eV lower in 2 of 27 (by 4 to 5%), and to such a deeper minimum in 1 of 28 (by 7% of its binding). Cells about twice as large moved 10 barriers by 0.05 eV on average (1.5% of their mean, but 45% of the smallest), and their binding energies by up to 7%, though the cases that depend most on the k-mesh weren't among them. In 4 cases VASP, on the same structures, differed by up to 0.02 eV in the barrier (at most 8%) and up to 0.13 eV in the binding energy (29% of that one)."], "members": [{"member": "Nb in place of one Mo", "r²SCAN+rVV10": 6.16, "HSE06+rVV10": 5.93, "rev-vdW-DF2": 6.41, "RPBE": 6.61}, {"member": "O in place of both S atoms of one column", "r²SCAN+rVV10": 4.95, "HSE06+rVV10": 4.58, "rev-vdW-DF2": 5.03, "RPBE": 5.06}, {"member": "O in place of one S of the upper face", "r²SCAN+rVV10": 5.32, "HSE06+rVV10": 5.17, "rev-vdW-DF2": 5.49, "RPBE": 5.32}, {"member": "Re in place of one Mo", "r²SCAN+rVV10": 4.0, "HSE06+rVV10": 3.89, "rev-vdW-DF2": 4.28, "RPBE": 4.45}, {"member": "a 21.8° tilt boundary of pentagons and heptagons, with Mo–Mo bonds", "note": "In r²SCAN+rVV10 the cell's moment is 3 μB at the upper landing and 1 at the top, so the barrier assumes that the spin changes freely on the way. In r²SCAN+rVV10 the opening holds the atom 1.4 eV more tightly than the perfect sheet does, so getting away costs more than passing.", "r²SCAN+rVV10": 0.4, "HSE06+rVV10": 0.34, "rev-vdW-DF2": 0.58, "RPBE": 0.62}, {"member": "a 21.8° tilt boundary of pentagons and heptagons, with S–S bonds", "note": "In r²SCAN+rVV10 the cell's moment is 3 μB at the upper landing and 1 at the top, so the barrier assumes that the spin changes freely on the way.", "r²SCAN+rVV10": 1.21, "HSE06+rVV10": 1.33, "rev-vdW-DF2": 1.36, "RPBE": 1.48}, {"member": "no defect", "r²SCAN+rVV10": 4.98, "HSE06+rVV10": 4.73, "rev-vdW-DF2": 5.25, "RPBE": 5.4}, {"member": "one Mo vacancy", "note": "From above the atom relaxes as far as it does from below, so no barrier was found on the way in. What holds it back is the depth of its minimum. In r²SCAN+rVV10 the opening holds the atom 4.4 eV more tightly than the perfect sheet does, so getting away costs more than passing.", "r²SCAN+rVV10": 0.0}, {"member": "one S vacancy in the upper face", "r²SCAN+rVV10": 4.92, "HSE06+rVV10": 4.91, "rev-vdW-DF2": 5.17, "RPBE": 5.28}, {"member": "two S vacancies, one in each face and as close as they can be", "r²SCAN+rVV10": 2.93, "HSE06+rVV10": 2.71, "rev-vdW-DF2": 3.13, "RPBE": 3.32}, {"member": "two neighbouring S vacancies in the upper face", "r²SCAN+rVV10": 3.42, "HSE06+rVV10": 3.33, "rev-vdW-DF2": 3.69, "RPBE": 3.88}, {"member": "a vacancy of one Mo and three of its S neighbours (cut from the upper face)", "note": "From below the atom can stop at a height of -2.7 Å, but a way that never rises more than 0.1 eV above that leads on to a minimum that is 0.44 eV lower, in r²SCAN+rVV10 on the coarser k-mesh. So that minimum is taken as the landing. On the way from below the atom meets a trap, out of which it has to climb about 0.9 eV in r²SCAN+rVV10, more than the barrier from that side. In r²SCAN+rVV10 the opening holds the atom 1.8 eV more tightly than the perfect sheet does, so getting away costs more than passing.", "r²SCAN+rVV10": 0.22, "HSE06+rVV10": 0.18, "rev-vdW-DF2": 0.21, "RPBE": 0.28}, {"member": "two neighbouring empty S columns", "note": "In r²SCAN+rVV10 the opening holds the atom 1.4 eV more tightly than the perfect sheet does, so getting away costs more than passing.", "r²SCAN+rVV10": 1.17, "HSE06+rVV10": 0.94, "rev-vdW-DF2": 1.56, "RPBE": 1.76}, {"member": "three empty S columns about one ring", "note": "In r²SCAN+rVV10 the opening holds the atom 2.2 eV more tightly than the perfect sheet does, so getting away costs more than passing.", "r²SCAN+rVV10": 0.91, "HSE06+rVV10": 0.71, "rev-vdW-DF2": 1.11, "RPBE": 1.51}, {"member": "a vacancy of one Mo and all its six S neighbours", "note": "From above the atom relaxes as far as it does from below, so no barrier was found on the way in. What holds it back is the depth of its minimum. In r²SCAN+rVV10 the opening holds the atom 4.8 eV more tightly than the perfect sheet does, so getting away costs more than passing. ", "r²SCAN+rVV10": 0.0}], "agreement": {"margin": 0.1, "all methods": {"on_each_member's_sign": {"agree": 13, "disagree": 0}, "on_each_pair's_order": {"agree": 71, "disagree": 2, "too_close_to_tell": 5}}, "HSE06+rVV10 against r²SCAN+rVV10": {"on_each_member's_sign": {"agree": 13, "disagree": 0}, "on_each_pair's_order": {"agree": 74, "disagree": 0, "too_close_to_tell": 4}, "mean_difference": -0.142, "mean_absolute_difference_as_percent_of_the_mean_size": 5.1, "mean_absolute_difference_in_changes_between_members_as_percent_of_their_mean_size": 6.0}, "rev-vdW-DF2 against r²SCAN+rVV10": {"on_each_member's_sign": {"agree": 13, "disagree": 0}, "on_each_pair's_order": {"agree": 74, "disagree": 0, "too_close_to_tell": 4}, "mean_difference": 0.206, "mean_absolute_difference_as_percent_of_the_mean_size": 6.7, "mean_absolute_difference_in_changes_between_members_as_percent_of_their_mean_size": 4.5}, "RPBE against r²SCAN+rVV10": {"on_each_member's_sign": {"agree": 13, "disagree": 0}, "on_each_pair's_order": {"agree": 71, "disagree": 0, "too_close_to_tell": 7}, "mean_difference": 0.337, "mean_absolute_difference_as_percent_of_the_mean_size": 10.8, "mean_absolute_difference_in_changes_between_members_as_percent_of_their_mean_size": 9.1}}}, {"quantity": "the atom's binding energy in the deepest minimum that was found at the opening with the sheet's atoms in their places, from the free atom (positive where it binds), in eV", "methods_and_checks": ["Plane-wave PAW DFT in our DFT code, on a neutral, free-standing sheet. r²SCAN+rVV10 (in TaS₂ and NbS₂, rev-vdW-DF2) relaxed the minima and paths, which the learned potential PET-MAD-S 1.6 proposed, and the other functionals are single points at its structures. The barriers are unchecked, as we found no measured one for a metal's passage through a known opening. Against related measurements, mostly on supported sheets or bulk crystals, r²SCAN+rVV10 missed two of our marks. Taking a top under the free atom's energy plus 0.3 eV as passable, it gave 4 of 5 reported outcomes (3 of them inferred with DFT's help), but not the only one that was blocked, Au at bilayer silica. For K on graphene it gave a binding 46% (0.46 eV) stronger, and a height just over 7% lower, than those on graphite, against marks of 25% and 7%. It met our marks on 6 bond lengths in graphene's holes (1.2% off on average; 4 are EXAFS fits of N-doped carbon powders) and on adatoms' sites and magnetism (5 of 6 right, but not Co's site). The search can miss a lower path or minimum. A second one, with other random starts and twice the effort, moved 5 of 58 random cases' barriers by over 0.1 eV: one down by 0.4 eV (53%), and four up by 8 to 14%. Another learned potential led DFT to a barrier over 0.1 eV lower in 2 of 27 (by 4 to 5%), and to such a deeper minimum in 1 of 28 (by 7% of its binding). Cells about twice as large moved 10 barriers by 0.05 eV on average (1.5% of their mean, but 45% of the smallest), and their binding energies by up to 7%, though the cases that depend most on the k-mesh weren't among them. In 4 cases VASP, on the same structures, differed by up to 0.02 eV in the barrier (at most 8%) and up to 0.13 eV in the binding energy (29% of that one)."], "members": [{"member": "Nb in place of one Mo", "r²SCAN+rVV10": 3.33, "HSE06+rVV10": 3.53, "rev-vdW-DF2": 3.25, "RPBE": 2.74}, {"member": "O in place of both S atoms of one column", "r²SCAN+rVV10": 1.88, "HSE06+rVV10": 1.98, "rev-vdW-DF2": 1.72, "RPBE": 1.06}, {"member": "O in place of one S of the upper face", "r²SCAN+rVV10": 1.88, "HSE06+rVV10": 1.98, "rev-vdW-DF2": 1.73, "RPBE": 1.04}, {"member": "Re in place of one Mo", "r²SCAN+rVV10": 1.67, "HSE06+rVV10": 1.83, "rev-vdW-DF2": 1.65, "RPBE": 1.1}, {"member": "a 21.8° tilt boundary of pentagons and heptagons, with Mo–Mo bonds", "r²SCAN+rVV10": 2.86, "HSE06+rVV10": 3.1, "rev-vdW-DF2": 2.71, "RPBE": 2.11}, {"member": "a 21.8° tilt boundary of pentagons and heptagons, with S–S bonds", "r²SCAN+rVV10": 2.56, "HSE06+rVV10": 2.78, "rev-vdW-DF2": 2.38, "RPBE": 1.84}, {"member": "no defect", "r²SCAN+rVV10": 1.42, "HSE06+rVV10": 1.51, "rev-vdW-DF2": 1.31, "RPBE": 0.76}, {"member": "one Mo vacancy", "r²SCAN+rVV10": 5.81, "HSE06+rVV10": 6.5, "rev-vdW-DF2": 4.9, "RPBE": 4.32}, {"member": "one S vacancy in the upper face", "r²SCAN+rVV10": 2.55, "HSE06+rVV10": 2.78, "rev-vdW-DF2": 2.44, "RPBE": 1.84}, {"member": "two S vacancies, one in each face and as close as they can be", "r²SCAN+rVV10": 2.47, "HSE06+rVV10": 2.69, "rev-vdW-DF2": 2.37, "RPBE": 1.78}, {"member": "two neighbouring S vacancies in the upper face", "r²SCAN+rVV10": 2.57, "HSE06+rVV10": 2.78, "rev-vdW-DF2": 2.47, "RPBE": 1.89}, {"member": "a vacancy of one Mo and three of its S neighbours (cut from the upper face)", "r²SCAN+rVV10": 3.26, "HSE06+rVV10": 3.35, "rev-vdW-DF2": 2.82, "RPBE": 2.28}, {"member": "two neighbouring empty S columns", "r²SCAN+rVV10": 2.79, "HSE06+rVV10": 3.07, "rev-vdW-DF2": 2.65, "RPBE": 2.1}, {"member": "three empty S columns about one ring", "r²SCAN+rVV10": 3.62, "HSE06+rVV10": 3.79, "rev-vdW-DF2": 3.43, "RPBE": 2.63}, {"member": "a vacancy of one Mo and all its six S neighbours", "r²SCAN+rVV10": 6.25, "HSE06+rVV10": 6.33, "rev-vdW-DF2": 6.03, "RPBE": 5.45}], "agreement": {"margin": 0.1, "all methods": {"on_each_member's_sign": {"agree": 15, "disagree": 0}, "on_each_pair's_order": {"agree": 92, "disagree": 2, "too_close_to_tell": 11}}, "HSE06+rVV10 against r²SCAN+rVV10": {"on_each_member's_sign": {"agree": 15, "disagree": 0}, "on_each_pair's_order": {"agree": 95, "disagree": 1, "too_close_to_tell": 9}, "mean_difference": 0.205, "mean_absolute_difference_as_percent_of_the_mean_size": 6.9, "mean_absolute_difference_in_changes_between_members_as_percent_of_their_mean_size": 9.4}, "rev-vdW-DF2 against r²SCAN+rVV10": {"on_each_member's_sign": {"agree": 15, "disagree": 0}, "on_each_pair's_order": {"agree": 94, "disagree": 0, "too_close_to_tell": 11}, "mean_difference": -0.204, "mean_absolute_difference_as_percent_of_the_mean_size": 6.8, "mean_absolute_difference_in_changes_between_members_as_percent_of_their_mean_size": 12.7}, "RPBE against r²SCAN+rVV10": {"on_each_member's_sign": {"agree": 15, "disagree": 0}, "on_each_pair's_order": {"agree": 93, "disagree": 1, "too_close_to_tell": 11}, "mean_difference": -0.799, "mean_absolute_difference_as_percent_of_the_mean_size": 26.7, "mean_absolute_difference_in_changes_between_members_as_percent_of_their_mean_size": 15.4}}}]}